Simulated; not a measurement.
{"material": "amorphous SiO₂/largely crystalline HfO₂ with an oxide layer of 50% Ca and 50% Y", "family": "dipole layers between amorphous silica and largely crystalline hafnia", "design": {"dopant": "Ca", "codopant": "Y", "share": 50}, "added_cations_1e14_per_cm2": {"Ca": 3.63, "Y": 3.63}, "method": "Learned potentials made this structure. NEP89 quenched the two films, and PET-MAD relaxed them, and then, with every mass set to 25 u, melted the middle of the stack at 5000 K, held it at 3200 K for 4.5 ps, cooled it to 1400 K in 9 ps and then to 100 K, and relaxed it. r²SCAN at 500 eV (PAW, Γ point, dipole correction) then relaxed it for up to 12 steps, towards 0.12 eV/Å. Atoms tagged 0 stayed where the potentials put them, and those tagged 2 moved as one body. The undoped stacks' and crystalline oxides' values were calculated beforehand in the DFT code, with the same PAW files. A threshold shift is the vacuum step of a blank, which is the same stack with a layer of HfO₂, less this stack's.", "check_against_measurements": "This method missed its check: for six elements, differences between mean shifts were 0.32 V off, where 0.25 was allowed and predicting no change gives 0.44. That supports a large change's direction, and not its size. The other quantities are unchecked. No measured shift was compared for Ca. Measured with Y alone, in other stacks: −0.14 V for 0.1 nm of its oxide, and −0.22 V for 0.7 nm (Zheng et al., IEEE Transactions on Electron Devices, 2022).", "limits": "There is no silicon channel, gate metal or fixed charge, and the layer was put at the interface by hand. The potentials have no explicit long-range electrostatics. PET-MAD's energies favour large dipoles more than r²SCAN's do, so it probably exaggerates differences between layers. The slab's free faces can set its gap. The melt's height is fixed by an assumed volume for each oxide, which the added thickness mostly repeats.", "note": "This is one small glass. Its step scatters from glass to glass by 0.6 to 1.2 V, depending on the layer, so only the mean of many is a prediction. A state's shares are as the DFT code divides it among the atoms, and another division would give other shares.", "zero_of_the_shifts": "The blank only adds HfO₂ to HfO₂, which should shift nothing, yet its vacuum step lies 0.26 ± 0.05 V from that of the stack with no layer, for an unknown cause. So the zero of these shifts is unsure by about that much, and those from the blank were mostly more negative than the measured ones.", "threshold_shift_of_all_cells_V": {"mean": -0.735, "standard_error": 0.08, "cells": 128, "mean_from_the_stack_with_no_layer": -0.47}, "r2SCAN": {"vacuum_step_hafnia_less_silica_eV": -1.908, "slab_gap_eV": 3.689, "highest_filled_state_shares": {"Si": 0.04, "O": 0.93, "Hf": 0.0, "Ca": 0.02, "Y": 0.0}, "lowest_empty_state_shares": {"Si": 0.0, "O": 0.43, "Hf": 0.56, "Ca": 0.01, "Y": 0.01}, "threshold_shift_V": -0.234, "largest_force_left_eV_per_angstrom": 0.13, "dopants": {"Ca": {"effective_coordination_number": 4.58, "oxygen_bond_angstrom": 2.309, "share_of_its_oxygens_on_Si": 0.63, "share_of_its_oxygens_on_Hf": 0.42}, "Y": {"effective_coordination_number": 5.17, "oxygen_bond_angstrom": 2.236, "share_of_its_oxygens_on_Si": 0.43, "share_of_its_oxygens_on_Hf": 0.67}}, "Si_O_Si_bridges": 41, "oxygens_on_one_Si": 14, "O_O_bonds": 0}, "structure_from_the_learned_potentials": {"cell_angstrom": [10.5, 10.5, 29.0], "elements": "Si Si O O O Si O Si Si O O Si O O Si O O O O O O Si O O Si Si Si Si O O O Si O O O O Si O Si O O O O O Si O O O Si O O Si O Si O O Si O O O Si O Si O O O O O Si O Si O Hf O Hf O O O O O O O O O Hf Hf Hf Hf O O O O O O O Hf Hf Hf O O O O O Hf Hf O O O O Hf O Hf O O O Hf O Hf Hf O Hf O O Hf O O O O Hf Hf Hf O Hf O O O O O Hf O Hf O O O O O O Ca Ca O Ca O O O O Ca Y Y Y Y O O", "tags": "110100111011100001001011010000100110001000000011011111000101111100111011111111111121212121222112112221222221222212122122121212212121112121111222111111111111111111", "positions_angstrom": [[9.945, 5.282, 12.394], [5.776, 7.567, 9.621], [6.332, 1.3, 5.257], [5.217, 2.112, 12.315], [5.314, 8.679, 8.465], [4.929, 1.329, 6.111], [3.154, 0.599, 12.256], [7.986, 4.39, 10.582], [1.013, 7.761, 15.041], [9.841, 3.925, 6.985], [6.773, 5.14, 11.272], [0.35, 0.148, 16.193], [2.72, 3.186, 11.912], [1.359, 10.039, 5.504], [8.41, 9.022, 7.452], [3.289, 8.158, 5.684], [5.456, 6.79, 6.481], [9.465, 5.07, 10.869], [3.045, 9.826, 7.697], [9.927, 9.384, 7.022], [4.517, 6.596, 10.041], [8.284, 3.799, 7.446], [10.499, 2.202, 11.639], [9.265, 0.026, 16.421], [10.483, 0.13, 6.149], [9.484, 8.207, 12.961], [7.74, 1.018, 6.032], [6.879, 6.454, 7.175], [4.402, 2.863, 6.191], [0.426, 1.409, 7.019], [9.756, 0.593, 9.744], [3.821, 6.833, 6.463], [3.861, 0.31, 5.421], [3.564, 2.232, 14.271], [7.999, 2.957, 11.439], [8.003, 7.577, 6.846], [0.567, 2.962, 7.411], [3.082, 6.84, 7.942], [0.363, 1.71, 10.115], [7.867, 2.301, 7.018], [8.279, 9.181, 9.044], [9.19, 0.723, 5.278], [6.716, 6.516, 8.794], [3.444, 5.372, 5.837], [4.472, 10.071, 8.47], [1.948, 3.514, 6.836], [8.504, 1.621, 13.611], [4.204, 0.076, 9.998], [2.856, 9.693, 6.067], [9.163, 6.592, 12.947], [1.735, 0.855, 10.105], [3.449, 5.783, 9.145], [5.98, 8.332, 11.01], [9.159, 2.551, 12.518], [8.104, 3.951, 9.038], [0.556, 2.949, 9.029], [3.469, 4.04, 6.787], [0.511, 8.209, 13.541], [7.447, 10.14, 6.814], [8.387, 8.741, 14.055], [3.648, 2.091, 12.664], [2.667, 7.472, 15.009], [2.476, 4.789, 11.893], [3.624, 5.402, 12.884], [3.98, 4.497, 8.292], [5.157, 0.792, 7.645], [2.454, 5.297, 10.332], [7.594, 0.192, 11.148], [2.729, 10.356, 10.856], [7.414, 4.981, 6.75], [8.777, 9.96, 10.394], [9.465, 8.932, 11.5], [7.843, 1.871, 19.526], [2.674, 8.075, 20.042], [6.036, 9.163, 18.287], [7.76, 5.45, 16.582], [9.429, 8.021, 20.146], [0.858, 8.283, 18.295], [2.348, 5.662, 19.321], [2.374, 3.866, 16.148], [5.911, 2.503, 20.058], [9.464, 2.972, 20.139], [2.476, 9.7, 23.734], [7.496, 2.888, 17.824], [2.474, 3.015, 22.208], [2.786, 1.789, 15.961], [5.973, 8.264, 22.214], [7.882, 6.609, 19.556], [4.224, 6.861, 21.728], [9.562, 0.583, 19.662], [9.475, 9.696, 23.739], [7.723, 9.383, 21.921], [2.473, 1.639, 23.681], [5.575, 4.058, 15.42], [0.147, 6.599, 15.736], [4.226, 0.35, 23.306], [4.364, 8.741, 15.384], [2.592, 3.992, 18.179], [2.474, 6.89, 23.684], [0.724, 9.383, 21.918], [0.727, 6.862, 21.727], [4.262, 5.199, 17.672], [0.724, 4.133, 21.916], [5.974, 3.016, 22.209], [7.725, 0.349, 23.307], [2.472, 4.448, 23.735], [7.722, 6.863, 21.728], [6.24, 5.52, 19.14], [4.223, 1.612, 21.725], [7.724, 5.599, 23.307], [0.726, 1.611, 21.723], [9.474, 3.015, 22.208], [5.961, 7.95, 19.977], [5.975, 4.444, 23.738], [4.182, 7.989, 17.843], [4.224, 5.599, 23.309], [7.725, 1.611, 21.724], [6.29, 4.352, 17.264], [0.725, 5.599, 23.306], [9.475, 6.886, 23.681], [0.722, 6.868, 19.641], [4.224, 4.134, 21.92], [0.744, 3.199, 18.104], [9.474, 8.265, 22.212], [4.537, 10.297, 18.933], [4.227, 9.386, 21.917], [9.474, 1.635, 23.677], [0.975, 0.386, 17.729], [2.475, 8.266, 22.211], [2.568, 9.48, 18.411], [0.725, 0.35, 23.304], [2.298, 0.42, 19.786], [4.288, 6.627, 19.341], [3.766, 2.327, 17.788], [5.974, 9.693, 23.743], [0.965, 1.336, 15.318], [9.475, 4.446, 23.736], [2.554, 2.942, 20.048], [4.12, 1.561, 19.672], [7.753, 7.879, 17.948], [0.653, 1.759, 19.544], [5.975, 1.634, 23.676], [7.725, 4.134, 21.918], [5.971, 6.885, 23.683], [1.06, 5.294, 12.513], [4.912, 9.36, 13.64], [6.216, 9.266, 16.234], [6.42, 3.858, 13.044], [9.905, 4.735, 16.847], [2.591, 8.82, 11.089], [7.656, 0.229, 14.961], [0.903, 9.188, 15.819], [3.354, 10.289, 16.423], [7.302, 0.065, 18.726], [9.426, 4.013, 13.302], [4.056, 7.553, 12.159], [3.801, 5.312, 15.173], [9.398, 9.443, 18.403], [7.475, 7.371, 15.62], [5.681, 10.43, 11.788], [9.644, 5.757, 18.968], [5.369, 6.95, 15.175]]}, "structure_after_r2SCAN": {"cell_angstrom": [10.5, 10.5, 29.0], "elements": "Si Si O O O Si O Si Si O O Si O O Si O O O O O O Si O O Si Si Si Si O O O Si O O O O Si O Si O O O O O Si O O O Si O O Si O Si O O Si O O O Si O Si O O O O O Si O Si O Hf O Hf O O O O O O O O O Hf Hf Hf Hf O O O O O O O Hf Hf Hf O O O O O Hf Hf O O O O Hf O Hf O O O Hf O Hf Hf O Hf O O Hf O O O O Hf Hf Hf O Hf O O O O O Hf O Hf O O O O O O Ca Ca O Ca O O O O Ca Y Y Y Y O O", "tags": "110100111011100001001011010000100110001000000011011111000101111100111011111111111121212121222112112221222221222212122122121212212121112121111222111111111111111111", "positions_angstrom": [[10.047, 5.401, 12.329], [5.796, 7.584, 9.612], [6.332, 1.3, 5.257], [5.312, 2.231, 11.709], [5.314, 8.679, 8.465], [4.929, 1.329, 6.111], [3.262, 0.739, 12.272], [8.038, 4.503, 10.545], [1.488, 7.991, 14.868], [9.841, 3.925, 6.985], [6.855, 5.193, 11.332], [1.009, 0.517, 15.859], [2.752, 3.298, 11.907], [1.359, 10.039, 5.504], [8.41, 9.022, 7.452], [3.289, 8.158, 5.684], [5.456, 6.79, 6.481], [9.502, 5.244, 10.82], [3.045, 9.826, 7.697], [9.927, 9.384, 7.022], [4.537, 6.624, 10.042], [8.284, 3.799, 7.446], [10.541, 2.125, 11.635], [9.931, 0.53, 16.109], [10.483, 0.13, 6.149], [9.895, 8.31, 12.83], [7.74, 1.018, 6.032], [6.879, 6.454, 7.175], [4.402, 2.863, 6.191], [0.426, 1.409, 7.019], [9.923, 0.536, 9.629], [3.821, 6.833, 6.463], [3.861, 0.31, 5.421], [4.282, 2.527, 13.971], [8.139, 3.036, 11.303], [8.003, 7.577, 6.846], [0.567, 2.962, 7.411], [3.082, 6.84, 7.942], [0.444, 1.699, 10.092], [7.867, 2.301, 7.018], [8.279, 9.181, 9.044], [9.19, 0.723, 5.278], [6.716, 6.516, 8.794], [3.444, 5.372, 5.837], [4.472, 10.071, 8.47], [1.948, 3.514, 6.836], [8.328, 1.966, 13.537], [4.278, 0.093, 9.992], [2.856, 9.693, 6.067], [9.375, 6.735, 13.005], [1.872, 0.958, 10.114], [3.477, 5.803, 9.132], [6.065, 8.394, 10.958], [9.227, 2.666, 12.431], [8.104, 3.951, 9.038], [0.556, 2.949, 9.029], [3.469, 4.04, 6.787], [0.932, 8.249, 13.347], [7.447, 10.14, 6.814], [8.927, 9.03, 13.918], [3.867, 2.236, 12.404], [3.139, 7.72, 14.786], [2.551, 4.905, 11.848], [3.733, 5.547, 12.762], [3.98, 4.497, 8.292], [5.157, 0.792, 7.645], [2.446, 5.342, 10.28], [7.973, 0.139, 11.291], [2.837, 10.451, 10.894], [7.414, 4.981, 6.75], [8.997, 9.902, 10.332], [9.816, 8.84, 11.301], [8.479, 2.211, 19.196], [3.287, 8.463, 19.746], [6.645, 9.514, 17.973], [8.211, 5.791, 16.435], [10.028, 8.422, 19.808], [1.487, 8.683, 17.993], [2.914, 6.048, 19.028], [2.962, 4.151, 15.88], [6.547, 2.905, 19.701], [10.089, 3.322, 19.813], [3.106, 10.112, 23.402], [8.223, 3.286, 17.537], [3.103, 3.428, 21.877], [3.449, 2.146, 15.674], [6.603, 8.677, 21.882], [8.463, 7.0, 19.231], [4.854, 7.274, 21.396], [10.181, 0.915, 19.313], [10.105, 10.108, 23.407], [8.353, 9.796, 21.59], [3.103, 2.052, 23.349], [6.069, 4.306, 15.281], [0.68, 6.873, 15.676], [4.856, 0.763, 22.974], [4.818, 8.996, 15.193], [3.165, 4.363, 17.908], [3.104, 7.303, 23.352], [1.354, 9.796, 21.586], [1.357, 7.275, 21.395], [4.825, 5.571, 17.437], [1.354, 4.546, 21.584], [6.604, 3.429, 21.877], [8.355, 0.762, 22.975], [3.101, 4.861, 23.403], [8.352, 7.276, 21.396], [6.792, 5.896, 18.93], [4.853, 2.025, 21.393], [8.354, 6.012, 22.975], [1.356, 2.024, 21.391], [10.104, 3.428, 21.876], [6.586, 8.351, 19.671], [6.605, 4.857, 23.406], [4.766, 8.351, 17.548], [4.853, 6.012, 22.977], [8.355, 2.024, 21.392], [6.807, 4.629, 17.096], [1.355, 6.012, 22.974], [10.104, 7.299, 23.349], [1.297, 7.253, 19.312], [4.854, 4.546, 21.588], [1.334, 3.544, 17.815], [10.104, 8.678, 21.881], [5.174, 10.671, 18.652], [4.857, 9.798, 21.585], [10.104, 2.048, 23.345], [1.635, 0.757, 17.396], [3.105, 8.679, 21.879], [3.19, 9.871, 18.14], [1.355, 0.763, 22.973], [2.934, 0.817, 19.497], [4.863, 7.0, 19.069], [4.432, 2.728, 17.492], [6.603, 10.106, 23.411], [1.677, 1.653, 14.957], [10.105, 4.859, 23.404], [3.188, 3.334, 19.732], [4.758, 1.941, 19.35], [8.35, 8.247, 17.618], [1.26, 2.102, 19.227], [6.605, 2.046, 23.344], [8.355, 4.546, 21.587], [6.601, 7.298, 23.352], [1.149, 5.426, 12.463], [5.212, 9.631, 13.443], [6.709, 9.487, 15.93], [6.554, 3.679, 12.983], [10.314, 4.943, 16.675], [2.637, 8.928, 11.129], [8.152, 0.413, 14.892], [1.422, 9.508, 15.483], [3.945, 10.634, 16.183], [7.921, 0.453, 18.281], [9.573, 4.107, 13.198], [4.143, 7.726, 12.15], [4.308, 5.59, 14.93], [10.002, 9.794, 18.002], [7.91, 7.544, 15.242], [5.959, 10.56, 11.602], [10.218, 6.124, 18.709], [5.809, 7.213, 14.864]]}, "run_times": ["melt and quench of 2 cells with the learned potential PET-MAD, 64 runs (162 atoms): 2,284 to 5,014 s each on 4 vCPUs (AMD EPYC, Intel Xeon).", "r²SCAN relaxation, 128 runs (162 atoms): 101 to 951 s each on 16 vCPUs (AMD EPYC, Intel Xeon).", "HSE06 single point, 4 runs (162 atoms): 421 to 576 s each on 16 vCPUs (AMD EPYC)."]}